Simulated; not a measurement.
{"material": "amorphous In₄₉Ge₂₉Zn₁₄Sn₈ oxide", "family": "amorphous oxide semiconductors", "design": {"base": "In", "second": "Sn", "second_percent": 8, "third": "Ge", "third_percent": 29, "fourth": "Zn", "fourth_percent": 14}, "nominal_atomic_percent": {"Ge": 11.09, "In": 18.74, "O": 61.76, "Sn": 3.06, "Zn": 5.35}, "method": "The learned potential PET-MAD-S 1.6 cooled 6 melts of about 99 atoms (starting temperature 3300 to 3900 K) at 73 to 86 K/ps, with its pressure corrected to DFT's, to 45% of their starting temperature, and then to 300 K in a few ps. r²SCAN+rVV10 then relaxed each glass's atoms and volume at 0 K. Springs kept the hot anions from pairing. So fast a quench leaves more disorder than a real glass has, and the composition may really crystallise or unmix. VASP then calculated the cells in r²SCAN+rVV10 at one k-point, without spin. A cell counts as relaxed if no force is over 0.15 eV/Å. A learned potential proposes how the ions follow a strain or a field, and directions in which it slides are pinned. That can leave one cell's modulus a fifth too high. The moduli are Voigt's averages, an upper bound. Neighbours are counted within 1.32 times the cation's usual distance to its three nearest anions, and their means are over the cations. The mean bond length averages each kind of bond's median. The formation energy is from the elements' crystals and molecules, whose runs had their own cutoff and k-meshes, with no correction. The electrons' responses are plain r²SCAN's. ε∞ is from our DFT code, by perturbation theory on a 3×3×3 mesh, with the cells as VASP had relaxed them. The ions' part of κ is VASP's, with Born charges from a finite field at one k-point. The spectrum is VASP's, of independent electrons on a 3×3×3 mesh, with the empty bands raised by HSE06's shift. Tauc's line is fitted where α is 30,000 to 200,000 per cm, and no gap is given where it ends well below the cells' lowest transitions. The index is at 633 nm, from our DFT code's ε∞, with that spectrum's dispersion.", "check_against_measurements": {"summary": "Against measurements on dense films and bulk glasses of oxides and oxynitrides, this method's mean error, and its root-mean-square error in a change, were: density 1% low and 5% (45 cases); Young's modulus 18% low and 21% (29 cases); index 1% high and 3% (34 cases); dielectric constant κ 3% low and 37% (76 cases); Tauc gap 13% low and 23% (31 cases, and 1 with no value). Over amorphous materials of all sorts, they were 1% high and 2% for 50 bond lengths, and 1% high and 13% for 53 coordination numbers. No formation energy or thermal conductivity was compared. Those cases had ε∞ from VASP's finite field at one k-point, so the index and κ with our DFT code's ε∞ haven't been compared with measurements.", "properties": {"density": {"bar": "met", "least_change_taken_as_resolved": "12%"}, "Young's modulus": {"bar": "missed, with an error in a change of 21% (23% among films), against a bar of 11% and 64% for predicting no change", "least_change_taken_as_resolved": "26%"}, "refractive index": {"bar": "missed, with an error in a change of 4.1% among films, against a bar of 3.5% and 19% for predicting no change", "least_change_taken_as_resolved": "7%"}, "dielectric constant κ": {"bar": "missed, with an error in a change of 37% (45% among films), against a bar of 15% and 90% for predicting no change", "least_change_taken_as_resolved": "57%"}, "mean bond length": {"bar": "missed, with an error in a change of 2.7% among films, against a bar of 2% and 22% for predicting no change", "least_change_taken_as_resolved": "4%"}, "mean coordination number": {"bar": "missed, with an error in a change of 13% (15% among films), against a bar of 10% and 69% for predicting no change", "least_change_taken_as_resolved": "17%"}}}, "density_g_per_cm3": {"mean": 6.017, "standard_error": 0.07, "cells": 6}, "youngs_modulus_gpa": {"mean": 97.207, "standard_error": 2.944, "cells": 6}, "refractive_index": {"mean": 2.049, "standard_error": 0.02, "cells": 4}, "static_dielectric_constant": {"mean": 14.523, "standard_error": 1.551, "cells": 4}, "mean_coordination": {"mean": 5.123, "standard_error": 0.066, "cells": 6}, "mean_bond_length_angstrom": {"mean": 2.037, "standard_error": 0.008, "cells": 6}, "formation_energy_ev_per_atom": {"mean": -1.752, "standard_error": 0.005, "cells": 6}, "reuss_lower_bound_on_youngs_modulus_gpa": 89.8, "neighbours": {"Ge": {"O": {"number": 4.424, "median_distance_angstrom": 1.786}}, "In": {"O": {"number": 5.67, "median_distance_angstrom": 2.157}}, "O": {"Ge": {"number": 0.793, "median_distance_angstrom": 1.786}, "In": {"number": 1.726, "median_distance_angstrom": 2.157}, "Sn": {"number": 0.274, "median_distance_angstrom": 2.063}, "Zn": {"number": 0.38, "median_distance_angstrom": 1.992}}, "Sn": {"O": {"number": 5.611, "median_distance_angstrom": 2.063}}, "Zn": {"O": {"number": 4.375, "median_distance_angstrom": 1.992}}}, "notes_on_the_results": {"remarks": ["HSE06's highest filled and lowest empty levels at Γ, which may be a defect's, lie 2.67, 2.53, 2.30, 2.61 eV apart in the cells. It puts the six levels on each side of the gap 1.18 eV further apart, on average, than r²SCAN does.", "No Tauc gap is given, since the fitted line ends below the cells' lowest transitions.", "The cells' own indices are 1.996, 2.042, 2.070, 2.087, and those cells' mean density is 6.025 g/cm³."]}, "run_times": ["r²SCAN response to a field in our DFT code, 4 runs (97 to 104 atoms): 28 to 37 s each on one H100."]}